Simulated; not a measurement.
{"formula": "LaTeF", "space_group": "P6_3/mmc", "property": "elastic stiffness", "method": {"name": "r²SCAN, from the stresses under strains of about 1% with the atoms relaxed, at 0 K", "program": "dft", "known_error": "In our tests of r²SCAN on semiconductors and insulators without moments, the bulk modulus was typically 6% from the measured one (167 crystals), and the shear modulus 4%, mostly too high (57)."}, "notes": ["The constants are the independent ones, in Voigt's notation, with x along a and y in the plane of a and b.", "The first three moduli are a polycrystal's, as Hill's means of Reuss's and Voigt's bounds, and they give the sound speeds and the Debye temperature. The hydrostatic bulk modulus is a single crystal's, in the limit of zero pressure. The minimum conductivity is Cahill's estimate of what vibrations alone would carry in the same solid fully disordered, at high temperature, and isn't the crystal's.", "An elastically stable crystal can still have unstable vibrations.", "The values leave out spin–orbit coupling.", "The remaining notes are on the crystal's structure and ground state.", "The gap in r²SCAN is typically 20 to 30% too narrow, by our tests.", "With spin–orbit coupling a gap in r²SCAN is usually too narrow, so it needn't be nearer the real one than the gap without."], "values": {"bulk_modulus_GPa": 72.9, "shear_modulus_GPa": 40.0, "young_modulus_GPa": 101, "poisson_ratio": 0.27, "elastically_stable": true, "elastic_constants_GPa": {"C11": 133, "C12": 62.1, "C13": 39.7, "C33": 113, "C44": 43.3}, "density_g_per_cm3": 6.49, "hydrostatic_bulk_modulus_GPa": 72.1, "bulk_modulus_bounds_GPa": [72.1, 73.6], "shear_modulus_bounds_GPa": [39.7, 40.3], "universal_anisotropy_index": 0.09, "bulk_over_shear_modulus": 1.82, "young_moduli_along_x_y_z_GPa": [99.7, 99.7, 97.3], "linear_compressibilities_along_x_y_z_per_TPa": [3.88, 3.88, 6.1], "longitudinal_sound_speed_km_per_s": 4.41, "transverse_sound_speed_km_per_s": 2.48, "mean_sound_speed_km_per_s": 2.76, "debye_temperature_K": 284, "minimum_lattice_thermal_conductivity_W_per_m_K": 0.62}, "structure": {"cell": {"a": 4.312, "c": 9.073}, "sites": [["La", "2c", "1/3", "2/3", 0.25], ["Te", "2a", 0, 0, 0], ["F", "2d", "1/3", "2/3", 0.75]], "relaxed_in": "r²SCAN", "starting_structure": "a calculated one, made by putting other elements into a structure from the Materials Project or the Crystallography Open Database and relaxing it with the learned potential PET-OMat"}, "ground_state": {"method": "r²SCAN", "program": "dft", "energy_above_hull_meV_per_atom": 9, "magnetic_order": "none"}, "notes_on_the_results": {"notes": ["The remaining notes are on the crystal's structure and ground state.", "The crystal lies 9 meV per atom above another structure of this formula, one from OQMD in space group P-6m2."]}, "run_times": {"this_property": ["r²SCAN relaxation in a fixed cell for the elastic constants, 2 runs (6 atoms, 196 k-points, 1 step): 9 s each on 4 vCPUs (AMD EPYC).", "r²SCAN relaxation in a fixed cell for the elastic constants, 2 runs (6 atoms, 196 k-points): 7 s (3 steps) and 10 s (4 steps) on 16 vCPUs (AMD EPYC).", "Together these used 5.7 vCPU-minutes."]}}